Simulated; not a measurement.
{"formula": "Y4PdTeSe2", "space_group": "P2/m", "property": "band gap", "method": {"name": "HSE06, without phonons or spin–orbit coupling", "program": "dft", "known_error": "In our tests HSE06 closed several narrow gaps, of up to 0.3 eV, and an optical one of 0.75 eV. A zero can also be false where the real crystal has a lower symmetry."}, "notes": ["The calculation keeps the crystal's symmetry, so it could miss a gap that needs orbitals or charges to order, or atoms to pair."], "structure": {"cell": {"a": 7.234, "b": 4.064, "c": 7.26, "beta": 108.87}, "sites": [["Y", "2m", 0.2322, 0, 0.7365], ["Y", "2n", 0.2284, 0.5, 0.2413], ["Pd", "1a", 0, 0, 0], ["Te", "1e", 0.5, 0.5, 0], ["Se", "1f", 0, 0.5, 0.5], ["Se", "1g", 0.5, 0, 0.5]], "relaxed_in": "r²SCAN+rVV10", "starting_structure": "a calculated one from the Alexandria database"}, "values": {"band_gap_eV": 0.0, "band_gap_with_spin_orbit_eV": null}, "ground_state": {"method": "r²SCAN+rVV10", "program": "dft", "energy_above_hull_meV_per_atom": 74, "band_gap_eV": 0.0, "band_gap_with_spin_orbit_eV": 0.0, "magnetic_order": "none"}, "notes_on_the_results": {"notes": ["HSE06 with spin–orbit coupling wasn't run, since so plain a metal would have no gap with it either."]}, "run_times": {"this_property": ["HSE06 single point with band energies (8 atoms, 80 k-points, bands at 11 k-points): 33 s on 16 vCPUs (AMD EPYC).", "HSE06 single point (8 atoms, 80 k-points): 20 s on 16 vCPUs (AMD EPYC).", "Together these used 14 vCPU-minutes."]}}